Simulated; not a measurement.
{"formula": "CaLaPd4Ge2", "space_group": "P-6m2", "property": "orbital make-up of the electronic states", "method": {"name": "r²SCAN, with Löwdin's projections of the states", "program": "our DFT code", "known_error": "In our tests on 61 crystals, our DFT code and VASP agreed within 0.05 eV on a centre and 1 point on a share nine times in ten, but another choice of orbitals often changes a share by 10 to 60% of itself, and typically moves a centre by 0.1 eV, or by 0.3 for an early metal's d and 0.7 for a metal's p."}, "notes": ["Our DFT code projects the states on free atoms' orbitals, made orthogonal by Löwdin's method, and our own script averages over energy, so counts and shares are approximate.", "A shell's centre is the mean energy of the middle 80% of its filled states, over all its element's atoms, and its marks are the means around their 10% and 90% points. Its count includes its share of the bonds, so a formally empty shell has one too.", "Energies are from the Fermi level, and states are counted down to −12 eV, or −17 for La 5d, Ge 4s and Ge 4p. A shell may have gaps between its marks, so its centre is a mean and needn't be a level. Weight in a distant band can pull a mark far out, and the centre too.", "Densities of states are of both spins, and are converged to about 5%, except beside narrow peaks and in dips. Those at the Fermi level are averaged over about 0.1 eV, so beside a steep edge they take in its tail.", "The rest of the states lies in shells that aren't named, such as most elements' outer s, or in no orbital, as between the atoms. Most metals' empty p shells aren't projected on, so their neighbours' counts and shares take in part of that weight.", "The empty d shell of Ca is projected on for the shares, and not for the counts.", "The d shells of Ca and La are wide enough to take in part of the neighbours' states, so their weight in the filled states and at the Fermi level can be too high.", "The f shell of La is empty in the free atom, so its count is mixed in from other states, and its weight in the filled states and at the Fermi level depends much on the projection."], "values": {"filled_shells": {"La 5d": {"electrons_per_atom": 1.9, "centre_eV": -2.65, "lower_mark_eV": -6.5, "upper_mark_eV": -0.3}, "La 4f": {"electrons_per_atom": 0.2, "centre_eV": -2.15, "lower_mark_eV": -4.5, "upper_mark_eV": -0.2}, "Pd 4d": {"electrons_per_atom": 9.3, "centre_eV": -3.38, "lower_mark_eV": -5.0, "upper_mark_eV": -2.0}, "Ge 4s": {"electrons_per_atom": 1.5, "centre_eV": -9.02, "lower_mark_eV": -9.9, "upper_mark_eV": -3.1}, "Ge 4p": {"electrons_per_atom": 3.1, "centre_eV": -3.13, "lower_mark_eV": -5.5, "upper_mark_eV": -0.4}}, "states_at_the_fermi_level_per_eV_per_atom": 0.55, "mean_states_per_eV_per_atom_in_ranges_from_the_fermi_level": {"−1.5 to 0 eV": 0.45, "−0.3 to 0 eV": 0.54, "0 to 0.3 eV": 0.55, "0 to 1.5 eV": 0.52}, "shares_at_the_fermi_level_percent": {"Ge 4p": 34, "Pd 4d": 25, "La 5d": 17, "Ca 3d": 5, "La 4f": 2, "Ge 4s": 2, "the rest": 15}, "states_at_the_fermi_level_per_eV_per_atom_of_its_element": {"Ca 3d": 0.24, "La 5d": 0.75, "La 4f": 0.087, "Pd 4d": 0.28, "Ge 4s": 0.037, "Ge 4p": 0.74}}, "structure": {"cell": {"a": 4.372, "c": 9.717}, "sites": [["Ca", "1a", 0, 0, 0], ["La", "1d", "1/3", "2/3", 0.5], ["Pd", "2g", 0, 0, 0.3066], ["Pd", "2h", "1/3", "2/3", 0.1845], ["Ge", "2i", "2/3", "1/3", 0.2451]], "relaxed_in": "r²SCAN", "starting_structure": "a calculated one from the Open Quantum Materials Database"}, "ground_state": {"method": "r²SCAN", "program": "our DFT code", "energy_above_hull_meV_per_atom": 94, "magnetic_order": "none"}, "notes_on_the_results": {"notes": ["Within 1.5 eV of the Fermi level the density of states, per eV and atom and averaged over about 0.1 eV, is highest (0.69) at +1.00 eV. It stays above half of that from −1.28 to +1.38 eV. Within 1.5 eV of the Fermi level it is lowest (0.30) at the upper end of that range."]}, "run_times": {"this_property": ["Our DFT code, r²SCAN single point with density of states, 2 runs (8 atoms, 324 k-points, 2,023-point k-mesh for the density of states): 75 s to 3.1 min each on 4 vCPUs (Intel Xeon).", "Of these, the runs added for the analysis of the shells (methods run: r²SCAN) used 5.0 vCPU-minutes.", "Of these, the runs added for the analysis of the Fermi level (methods run: r²SCAN) used 13 vCPU-minutes.", "A calculation may also rest on runs that weren't added for it."]}}